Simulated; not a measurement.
{"formula": "BaCu5P3", "space_group": "Cmcm", "property": "orbital make-up of the electronic states", "method": {"name": "r²SCAN, with Löwdin's projections of the states", "program": "our DFT code", "known_error": "In our tests on 61 crystals, our DFT code and VASP agreed within 0.05 eV on a centre and 1 point on a share nine times in ten, but another choice of orbitals often changes a share by 10 to 60% of itself, and typically moves a centre by 0.1 eV, or by 0.3 for an early metal's d and 0.7 for a metal's p."}, "notes": ["Our DFT code projects the states on free atoms' orbitals, made orthogonal by Löwdin's method, and our own script averages over energy, so counts and shares are approximate.", "A shell's centre is the mean energy of the middle 80% of its filled states, over all its element's atoms, and its marks are the means around their 10% and 90% points. Its count includes its share of the bonds, so a formally empty shell has one too.", "Energies are from the Fermi level, and states are counted down to −12 eV, or −17 for Ba 5p and P 3p. A shell may have gaps between its marks, so its centre is a mean and needn't be a level. Weight in a distant band can pull a mark far out, and the centre too.", "Densities of states are of both spins, and are converged to about 5%, except beside narrow peaks and in dips. Those at the Fermi level are averaged over about 0.1 eV, so beside a steep edge they take in its tail.", "The rest of the states lies in shells that aren't named, such as most elements' outer s, or in no orbital, as between the atoms. Most metals' empty p shells aren't projected on, so their neighbours' counts and shares take in part of that weight.", "The empty d shell of Ba is projected on for the shares, and not for the counts.", "The d shell of Ba is wide enough to take in part of the neighbours' states, so its weight at the Fermi level can be too high.", "These states are calculated without spin–orbit coupling, which would split Ba 5p."], "structure": {"cell": {"a": 3.86, "b": 12.181, "c": 11.973}, "sites": [["Ba", "4c", 0, 0.166, 0.25], ["Cu", "4a", 0, 0, 0], ["Cu", "8f", 0, 0.1902, 0.5649], ["Cu", "8f", 0, 0.4464, 0.146], ["P", "4c", 0, 0.8858, 0.25], ["P", "8f", 0, 0.3792, 0.5399]], "relaxed_in": "r²SCAN", "starting_structure": "a calculated one from the Alexandria database"}, "values": {"filled_shells": {"Ba 5p": {"electrons_per_atom": 6.0, "centre_eV": -13.34, "lower_mark_eV": -14.0, "upper_mark_eV": -11.3}, "Cu 3d": {"electrons_per_atom": 9.7, "centre_eV": -3.35, "lower_mark_eV": -4.9, "upper_mark_eV": -2.1}, "P 3p": {"electrons_per_atom": 4.3, "centre_eV": -3.9, "lower_mark_eV": -6.7, "upper_mark_eV": -0.7}}, "states_at_the_fermi_level_per_eV_per_atom": 0.36, "mean_states_per_eV_per_atom_in_ranges_from_the_fermi_level": {"−1.5 to 0 eV": 0.45, "−0.3 to 0 eV": 0.39, "0 to 0.3 eV": 0.31, "0 to 1.5 eV": 0.15}, "shares_at_the_fermi_level_percent": {"P 3p": 50, "Cu 3d": 30, "Ba 5d": 6, "the rest": 14}, "states_at_the_fermi_level_per_eV_per_atom_of_its_element": {"Ba 5d": 0.19, "Cu 3d": 0.2, "P 3p": 0.54}}, "ground_state": {"method": "r²SCAN", "program": "our DFT code", "energy_above_hull_meV_per_atom": 17, "magnetic_order": "none"}, "notes_on_the_results": {"notes": ["Within 1.5 eV of the Fermi level the density of states, per eV and atom and averaged over about 0.1 eV, is highest (0.61) at the lower end of that range. Within 1.5 eV of the Fermi level it is lowest (0.007) at +1.20 eV."]}, "run_times": {"this_property": ["Our DFT code, r²SCAN single point with density of states, 2 runs (18 atoms, 300 k-points, 1,944-point k-mesh for the density of states): 88 to 99 s each on 16 vCPUs (AMD EPYC).", "Of these, the runs added for the analysis of the shells (methods run: r²SCAN) used 26 vCPU-minutes.", "Of these, the runs added for the analysis of the Fermi level (methods run: r²SCAN) used 23 vCPU-minutes.", "A calculation may also rest on runs that weren't added for it."]}}